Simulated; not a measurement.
{"formula": "Pt2AgSi4", "space_group": "R-3m", "property": "electric field gradients and quadrupole couplings", "method": {"name": "r²SCAN", "program": "dft", "known_error": "These runs use's own PAW data, which differ from the ground state's."}, "notes": ["The gradients are for atoms at rest. Vzz is the tensor's principal value of largest size. A site's number counts its element's sites in the structure's order.", "Spin–orbit coupling is left out, which can move the gradients at and beside Pt. In our tests it moved some heavy elements' by next to nothing, and Bi's in Bi₂Se₃ by over half.", "We haven't compared a gradient at Pt with measurement, so the known error doesn't cover it."], "caution": "Some of these results are doubtful; see the notes after them.", "values": {"sites": {"Pt": {"Vzz_1e21_V_per_m2": 14.1, "asymmetry": 0.0, "Vzz_axis": "along c (along its bonds to Ag and Si)"}, "Ag": {"Vzz_1e21_V_per_m2": -10.2, "asymmetry": 0.0}, "Si1": {"Vzz_1e21_V_per_m2": 1.23, "asymmetry": 0.0}, "Si2": {"Vzz_1e21_V_per_m2": 3.34, "asymmetry": 0.0}}}, "structure": {"cell": {"a": 3.975, "c": 25.892}, "sites": [["Pt", "6c", 0, 0, 0.1041], ["Ag", "3a", 0, 0, 0], ["Si", "6c", 0, 0, 0.1983], ["Si", "6c", 0, 0, 0.3982]], "relaxed_in": "r²SCAN", "starting_structure": "a calculated one from the Alexandria database"}, "ground_state": {"method": "r²SCAN", "program": "dft", "energy_above_hull_meV_per_atom": 98, "magnetic_order": "none"}, "notes_on_the_results": {"notes": ["By Löwdin's projections in the DFT code, Pt's d orbitals hold 8.89 electrons, and dxy + dx²−y² − (dxz + dyz)/2 − dz² is 0.00, with z along the axis of Vzz. These counts move charge from anions to cations, so they compare only between sites with like neighbours, and to about 0.03 electron. A positive imbalance makes Vzz more positive, but uneven p orbitals, which aren't counted, often outweigh it.", "The gradient at Pt is what is left of large parts that cancel.", "At Ag, Si1 and Si2, a coarser mesh of k-points may change the gradient by up to a quarter, or by 0.04 × 10²¹ V/m² where it is small."]}, "run_times": {"this_property": ["r²SCAN single point with electric field gradients (7 atoms, 4,096 k-points): 82 s on 4 vCPUs (Intel Xeon).", "r²SCAN single point with electric field gradients on a coarser k-mesh as a check (7 atoms, 2,000 k-points): 20 s on 4 vCPUs (Intel Xeon).", "r²SCAN single point (7 atoms, 800 k-points): 15 s on 4 vCPUs (AMD EPYC).", "Together these used 7.8 vCPU-minutes."]}}